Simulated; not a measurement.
{"formula": "KCu4AsS4", "space_group": "P2_1", "property": "relaxed structure and ground state", "method": {"name": "BEEF-vdW", "program": "VASP 6.6.1", "in_general": "The crystal is relaxed with density functional theory in VASP, a plane-wave PAW code, using BEEF-vdW, a nonlocal van der Waals functional that was trained on molecules, solids and surfaces, with spin. DFT starts from a learned potential's guess (PET-MAD or PET-OMat) where that lies near the starting structure, and from the starting structure too where the guess goes far. A few collinear magnetic orders are tried wherever a moment survives, and the relaxation keeps the starting symmetry unless such an order lowers it. All this is at 0 K, for perfectly ordered crystals, without zero-point energy, spin–orbit coupling or a Hubbard U. VASP gives the energies, forces and stresses, and our own optimiser moves the atoms and the cell, with the stress corrected for the finite cutoff."}, "structure": {"cell": {"a": 6.664, "b": 6.525, "c": 9.822, "beta": 103.89}, "sites": [["K", "2a", 0.1719, 0, 0.1393], ["Cu", "2a", 0.1325, 0.5047, 0.3876], ["Cu", "2a", 0.2071, 0.1573, 0.5446], ["Cu", "2a", 0.415, 0.1272, 0.8836], ["Cu", "2a", 0.4811, 0.8766, 0.5081], ["As", "2a", 0.3001, 0.6513, 0.7509], ["S", "2a", 0.041, 0.4583, 0.6007], ["S", "2a", 0.1124, 0.9138, 0.8098], ["S", "2a", 0.3381, 0.4512, 0.9483], ["S", "2a", 0.4393, 0.6364, 0.3438]], "relaxed_in": "BEEF-vdW", "starting_structure": "a measured one from the Crystallography Open Database", "before_relaxation": {"space_group": "P2_1", "cell": {"a": 6.616, "b": 6.387, "c": 9.557, "beta": 103.38}, "sites": [["K", "2a", 0.1787, 0, 0.1367], ["Cu", "2a", 0.1379, 0.4965, 0.3891], ["Cu", "2a", 0.2065, 0.1414, 0.5634], ["Cu", "2a", 0.426, 0.1211, 0.8755], ["Cu", "2a", 0.4773, 0.8515, 0.5144], ["As", "2a", 0.2947, 0.6365, 0.7478], ["S", "2a", 0.035, 0.4436, 0.6034], ["S", "2a", 0.1169, 0.9042, 0.8069], ["S", "2a", 0.3341, 0.4398, 0.9491], ["S", "2a", 0.4385, 0.6191, 0.3415]]}}, "values": {"volume_Å3_per_atom": 20.73, "density_g_per_cm3": 3.98, "formation_energy_eV_per_atom": -0.392, "band_gap_eV": 1.41, "least_direct_gap_eV": 1.44, "magnetic_order": "none"}, "measured": ["Measured at an unlisted temperature: a = 6.616 Å, b = 6.387 Å, c = 9.557 Å and β = 103.38° (Yao et al., Journal of Solid State Chemistry, 2012; COD 1562758). The relaxed volume is 5.5% larger. In the measured cell, the relaxed fractional coordinates put every atom within 0.19 Å of its measured place."], "notes_on_the_results": {"notes": ["Relaxed KCu₄AsS₄: space group P2_1, 20 atoms in the primitive cell, 20.73 Å³ per atom, 3.98 g/cm³", "Neighbours: K has 7 S at 3.21 to 3.80 Å, 3 Cu (1 at 3.40, 1 at 3.72 and 1 at 3.80 Å) and 2 As at 3.56 and 3.70 Å [2 more S at 4.31 to 4.35 Å]. Cu1 has 4 S (3 at 2.29 to 2.35 and 1 at 3.19 Å) and 3 Cu (1 at 2.67, 1 at 2.70 and 1 at 2.72 Å) [CuS₄, with angles of 85 to 130°; 1 more S at 3.76 Å]. Cu2 has 3 S (1 at 2.31, 1 at 2.35 and 1 at 2.38 Å) and 4 Cu (2 at 2.67, 1 at 2.70 and 1 at 2.72 Å). Cu3 has 4 S at 2.30 to 2.64 Å [CuS₄ tetrahedron, uneven bonds, angles 102 to 115°]. Cu4 has 2 S at 2.21 and 2.22 Å (171° apart), 3 Cu at 2.67 Å and 1 As at 3.27 Å [1 more As at 3.69 Å]. As has 3 S (1 at 2.28, 1 at 2.30 and 1 at 2.35 Å), 2 Cu at 3.27 and 3.38 Å and 1 K at 3.56 Å. S1 has 4 Cu (3 at 2.31 to 2.38 and 1 at 3.19 Å), 1 As at 2.35 Å and 1 K at 3.22 Å. S2 has 1 As at 2.28 Å, 2 Cu at 2.29 and 2.41 Å and 2 K at 3.21 and 3.40 Å. S3 has 2 Cu at 2.30 and 2.33 Å, 1 As at 2.30 Å and 3 K (1 at 3.31, 1 at 3.58 and 1 at 3.80 Å). S4 has 5 Cu (4 at 2.21 to 2.35 and 1 at 2.64 Å) and 1 K at 3.33 Å.", "DFT ends in this structure both from the starting structure and from a learned potential's guess.", "Formation energy: −0.392 eV per atom, from bcc K (space group Im-3m), fcc Cu (space group Fm-3m), grey As (space group R-3m) and orthorhombic S₈ (space group Fddd).", "Magnetism: no moments survive from a start with parallel spins.", "Band gap (BEEF-vdW): 1.41 eV, indirect, from a point near k = (0.14, 0.03, −0.13) to the zone-boundary point k = (0, 0, 0.5). The least direct gap is 1.44 eV, at a point near k = (0.18, 0, −0.27). Here k is in the reciprocal axes of the conventional cell."]}, "run_times": {"this_calculation": ["VASP, BEEF-vdW single point, 3 runs (20 atoms): from 58 s (12 k-points, spin-polarised, light settings) to 1.8 min (48 k-points) on 32 vCPUs (AMD EPYC), summing to 4.3 min.", "The learned potential PET-OMat, finite-difference Hessian to precondition DFT's relaxation, 2 runs (20 atoms): 11 to 13 s each on 4 vCPUs (AMD EPYC).", "VASP, BEEF-vdW relaxation, 2 runs (20 atoms, 12 k-points): 6.3 min (6 steps) and 8.3 min (9 steps) on 32 vCPUs (AMD EPYC).", "VASP, BEEF-vdW single point with band energies (20 atoms, 24 k-points, bands at 112 k-points): 4.4 min on 32 vCPUs (Intel Xeon).", "Together these used 12 vCPU-hours."]}}